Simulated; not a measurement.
{"formula": "Hf6FeRu5", "space_group": "Immm", "property": "orbital make-up of the electronic states", "method": {"name": "r²SCAN, with Löwdin's projections of the states", "program": "our DFT code", "known_error": "In our tests on 61 crystals, our DFT code and VASP agreed within 0.05 eV on a centre and 1 point on a share nine times in ten, but another choice of orbitals often changes a share by 10 to 60% of itself, and typically moves a centre by 0.1 eV, or by 0.3 for an early metal's d and 0.7 for a metal's p."}, "notes": ["Our DFT code projects the states on free atoms' orbitals, made orthogonal by Löwdin's method, and our own script averages over energy, so counts and shares are approximate.", "A shell's centre is the mean energy of the middle 80% of its filled states, over all its element's atoms, and its marks are the means around their 10% and 90% points. Its count includes its share of the bonds, so a formally empty shell has one too.", "Energies are from the Fermi level, and states are counted down to −12 eV, or −17 for Hf 5d. A shell may have gaps between its marks, so its centre is a mean and needn't be a level. Weight in a distant band can pull a mark far out, and the centre too.", "Densities of states are of both spins, and are converged to about 5%, except beside narrow peaks and in dips. Those at the Fermi level are averaged over about 0.1 eV, so beside a steep edge they take in its tail.", "The rest of the states lies in shells that aren't named, such as most elements' outer s, or in no orbital, as between the atoms. Most metals' empty p shells aren't projected on, so their neighbours' counts and shares take in part of that weight.", "These states are calculated without spin–orbit coupling, which would split Hf 5d.", "The remaining notes are on the crystal's structure and ground state.", "r²SCAN puts the magnetic metals Cr, Fe and Co too low in energy beside many of their compounds, so one that has been made can seem unstable, most of all where that element is among its competing phases.", "r²SCAN can give a metal moments that are too large, or that the real one lacks, and can choose the wrong order."], "structure": {"cell": {"a": 4.548, "b": 6.445, "c": 13.642}, "sites": [["Hf", "4g", 0, 0.2471, 0], ["Hf", "8l", 0, 0.2516, 0.3348], ["Fe", "2b", 0, 0.5, 0.5], ["Ru", "2c", 0.5, 0.5, 0], ["Ru", "4i", 0, 0, 0.1665], ["Ru", "4j", 0.5, 0, 0.3333]], "relaxed_in": "r²SCAN", "starting_structure": "a calculated one from the Alexandria database"}, "values": {"filled_shells": {"Hf 5d": {"electrons_per_atom": 2.9, "centre_eV": -2.95, "lower_mark_eV": -4.7, "upper_mark_eV": -1.1}, "Fe 3d": {"electrons_per_atom": 6.9, "centre_eV": -1.69, "lower_mark_eV": -3.2, "upper_mark_eV": -0.9}, "Ru 4d": {"electrons_per_atom": 7.4, "centre_eV": -2.88, "lower_mark_eV": -4.5, "upper_mark_eV": -1.5}}, "states_at_the_fermi_level_per_eV_per_atom": 0.21, "mean_states_per_eV_per_atom_in_ranges_from_the_fermi_level": {"−1.5 to 0 eV": 0.6, "−0.3 to 0 eV": 0.21, "0 to 0.3 eV": 0.31, "0 to 1.5 eV": 0.72}, "shares_at_the_fermi_level_percent": {"Hf 5d": 42, "Ru 4d": 25, "Fe 3d": 13, "the rest": 21}, "states_at_the_fermi_level_per_eV_per_atom_of_its_element": {"Hf 5d": 0.17, "Fe 3d": 0.33, "Ru 4d": 0.12}}, "ground_state": {"method": "r²SCAN", "program": "our DFT code", "energy_above_hull_meV_per_atom": 18, "magnetic_order": "antiferromagnetic"}, "notes_on_the_results": {"notes": ["Within 1.5 eV of the Fermi level the density of states, per eV and atom and averaged over about 0.1 eV, is highest (1.36) at the lower end of that range. Within 1.5 eV of the Fermi level it is lowest (0.18) at −0.05 eV."]}, "run_times": {"this_property": ["Our DFT code, r²SCAN single point with density of states, 2 runs (24 atoms, 144 k-points, 968-point k-mesh for the density of states, spin-polarised): 6.6 to 9.6 min each on 16 vCPUs."]}}